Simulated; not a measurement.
{"film": "amorphous In–Ga oxide (In:Ga = 3:1)", "defect": "one added H", "method": "Plane-wave PAW DFT in VASP 6.6.1, with the potentials In_d, Ga_d_GW, Zn, O and H, at 450 eV, in a periodic amorphous cell of about 72 metal atoms, made self-consistent at the one k-point (¼, ¼, ¼). Each run begins with a rough one in PBEsol, which in a charged cell gives a BRMIX warning, as it starts from neutral atoms. Every run is a single point at a structure that r²SCAN relaxed in our DFT code, in a cell that a learned potential had quenched. A defect's structure is a minimum from a search about one site. It needn't be the lowest there, nor its charge the stable one. The cell has one defect for about 100 O, and a uniform background cancels any charge. Its O are matched to the perfect film's by the least movement, which also names any vacant site, and a distance from the defect is from the nearest of that site and its H. r²SCAN and LAK are meta-GGAs, and HSE06 is a screened hybrid. A quadrupole coupling, as NMR sees it, is C_Q = eQV_zz/h, where V_zz is the largest principal value in size of the electric field gradient at the nucleus, with the atoms at rest and no spin. η is that tensor's asymmetry, from 0 to 1, and near 1 the sign of C_Q means little. Q is 2.85783 for ²H, −25.58 for ¹⁷O, 772 for ¹¹⁵In, 107 for ⁷¹Ga and 122 for ⁶⁷Zn, in mb (Pyykkö, Mol. Phys. 116, 1328, 2018), the last good to 8%. The cores are frozen, so their polarisation is left out. The atoms described are any H, any hydroxyl's O, the nearest metal to any H on metal and, where electrons are trapped, the nearby metal or pair of metals whose spheres gain most s electrons in r²SCAN. Beside an H, those must also match the metals that hold the electrons in our DFT code. If that leaves no O or no metal, the most changed one is added, which is that within 4 Å whose 1s level the defect moves most, up or down. In, Ga and Zn count as bonded to O within 2.65, 2.35 and 2.5 Å, and to H within 2.45, 2.2 and 2.25, and H to O within 1.3.", "film's_making": "The film is modelled by 8 cubic, periodic and stoichiometric cells of 180 atoms, with no surface and no hydrogen of their own. A learned potential cooled each from a melt, at 10 K/ps from 1,900 to 700 K, at no pressure. r²SCAN relaxed the cells to zero pressure, though a cube keeps a shear stress of about 1 GPa, and aged them: it put a vacancy (neutral, and +2) or a proton at each O, or a hydride beside each metal atom, relaxed, undid that and relaxed again, and kept any form that was over 0.04 eV lower with no O–O or metal–metal bond. A wider search can still find lower ones. A sputtered or ALD film isn't made so, and its structure may differ.", "known_errors": "Against PySCF's r²SCAN with all electrons in 11 small molecules, the gradients at In, Ga and Zn were on average 10 to 12% too small with the usual potentials, and 2 to 4% with semicore ones, which free the next s and p shells. With either they were about 4% too small at O, and 3% too large at H. In four cells of amorphous InGaZnO₄, semicore potentials raised In's by 10%, Ga's by 9% and Zn's by 4%. No value here is corrected for that. In five defects' cells with the usual potentials, a cutoff of 600 eV or four k-points moved an element's in r²SCAN by under 1% on average. No larger cell was tried, and no second code has repeated a film.", "lab_check": "Against seven measured couplings of Zn, Ga and O in crystalline oxides and hydroxides, r²SCAN's median miss was 20%, which misses our bar of 15%, LAK's 20% and HSE06's 18%. r²SCAN's were 20 to 26% too small at three Ga, 43% at the one Zn, and up to 17% too large at three O. With semicore potentials, which we tried afterwards, its median miss was 18%. We found none at In or H, or in a film.", "series": "Quadrupole couplings: added H atoms in amorphous In–Ga oxide (In:Ga = 3:1)", "cell": {"name": "cell 1, site 102", "atoms_with_no_defect": "In54 Ga18 O108", "side_Å": 13.27, "film's_density_g/cm³": 6.51}, "charge": "−1", "hydrogen_is": "H on metal", "atoms_within_4_Å_of_the_defect_or_described_below,_by_their_numbers_in_this_cell,_xyz_in_Å": "H 180: 0.00 0.00 0.00; In 6: 0.77 -0.40 -1.54; In 48: 0.81 -0.89 1.65; O 159: -0.02 0.92 2.46; O 127: 1.37 2.37 0.35; O 174: 2.63 -0.17 0.86; O 165: -0.93 -1.60 -2.15; O 141: 1.10 -2.63 0.35; O 124: -2.55 -1.40 0.58; O 178: -0.08 0.80 -3.07; O 102: -2.74 1.33 1.29; Ga 56: 0.40 2.70 1.92; Ga 70: 2.99 1.56 0.71; O 121: 2.79 0.22 -2.03; Ga 61: -3.43 -0.13 -0.40; O 119: -2.84 1.25 -1.53; O 157: -0.51 -2.20 2.64; Ga 57: -1.84 0.88 2.88; O 156: 1.62 -2.17 -2.39; In 32: -2.21 2.87 -0.17; In 42: -2.10 -2.84 -0.95; In 52: -1.95 -0.23 -3.33; O 132: -0.65 3.65 -1.23", "about_this_form": ["This form came from a search for H on metal, which usually isn't the lowest at this charge: in r²SCAN a hydroxyl beside a metal–metal bond is often lower.", "The film doesn't go back once this defect is undone, so its changes include a lasting rearrangement."], "nuclei": [{"nucleus": "²H of atom 180", "is": "an H on metal", "neighbours_(and_how_many_O_each_metal_has)": "In at 1.77 Å (4 O), In at 2.05 Å (5 O); nearest O at 2.62 and 2.76 Å", "C_Q_MHz": {"r²SCAN": 0.055, "LAK": 0.058, "HSE06": 0.056}, "η": {"r²SCAN": 0.44, "LAK": 0.44, "HSE06": 0.45}}, {"nucleus": "¹⁷O of atom 178", "is": "the most changed O within 4 Å", "neighbours_(and_how_many_O_each_metal_has)": "Ga at 1.88 Å (5 O), In at 2.13 Å (4 O), In at 2.15 Å (7 O)", "from_the_defect_Å": 3.18, "in_the_perfect_film": "Ga at 1.92 Å (5 O), In at 2.08 Å (5 O), In at 2.11 Å (5 O)", "moved_from_there_Å": 0.14, "in_the_perfect_film_in_r²SCAN": {"C_Q_MHz": 6.25, "η": 0.28}, "C_Q_MHz": {"r²SCAN": 5.05, "LAK": 4.67, "HSE06": 5.31}, "η": {"r²SCAN": 0.27, "LAK": 0.27, "HSE06": 0.27}}, {"nucleus": "¹¹⁵In of atom 6", "is": "the nearest metal to an H on metal", "neighbours": "O at 2.13, 2.14, 2.16 and 2.18 Å; H at 1.77 Å; nearest metal In at 3.18 Å", "from_the_defect_Å": 1.77, "in_the_perfect_film": "O at 2.08, 2.09, 2.11, 2.14 and 2.55 Å; nearest metal In at 3.11 Å", "moved_from_there_Å": 0.47, "in_the_perfect_film_in_r²SCAN": {"C_Q_MHz": -286, "η": 0.56}, "C_Q_MHz": {"r²SCAN": -247, "LAK": -244, "HSE06": -256}, "η": {"r²SCAN": 0.2, "LAK": 0.21, "HSE06": 0.2}}], "other_atoms_within_4_Å": {"columns": "the atom (and its neighbours), its distance from the defect in Å, C_Q in MHz in the perfect film in r²SCAN, the same here in r²SCAN, LAK and HSE06, and η here in r²SCAN", "rows": ["In 48 (5 O and 1 H, was 6 O) 2.05 -31 -132 -131 -139 0.85", "O 159 (InGa2) 2.62 4.52 4.48 4.20 4.66 0.21", "O 127 (Ga3) 2.76 3.25 5.30 5.00 5.45 0.13", "O 174 (In2Ga, was In3Ga) 2.78 4.03 -4.03 -3.83 -4.15 0.86", "O 165 (In4, was In3) 2.84 -3.90 -1.61 -1.49 -1.73 0.66", "O 141 (In3) 2.87 4.58 4.39 4.01 4.70 0.07", "O 124 (In2Ga, was In3Ga) 2.97 3.60 3.94 3.62 4.19 0.92", "O 102 (In2Ga2) 3.31 3.11 3.41 3.30 3.53 0.75", "Ga 56 (4 O) 3.34 13.6 13.7 13.8 14.1 0.46", "Ga 70 (4 O) 3.45 -20.0 -18.8 -18.8 -19.6 0.60", "O 121 (In2Ga) 3.46 5.58 5.26 4.94 5.46 0.32", "Ga 61 (5 O) 3.46 24.3 -17.9 -18.0 -18.5 0.93", "O 119 (In3Ga, was In2Ga) 3.46 3.83 2.39 2.17 2.56 0.55", "O 157 (In4) 3.48 2.26 2.45 2.33 2.53 0.84", "Ga 57 (4 O) 3.53 19.0 18.8 18.7 19.3 0.47", "O 156 (In4) 3.61 -2.02 1.84 1.83 1.82 0.15", "In 32 (5 O, was 6 O) 3.63 289 -265 -262 -278 0.79", "In 42 (6 O) 3.66 271 189 186 199 0.70", "In 52 (7 O, was 5 O) 3.86 -139 272 272 285 0.57", "O 132 (In2Ga) 3.91 5.21 5.22 4.79 5.50 0.45"]}, "run_times": ["r²SCAN ground state, with core levels and field gradients, in VASP, 2 runs (180 to 181 atoms): 614 to 640 s each on 16 vCPUs (Intel Xeon).", "LAK ground state, with core levels and field gradients, in VASP (181 atoms): 1,183 s on 16 vCPUs (AMD EPYC).", "HSE06 ground state, with core levels and field gradients, in VASP (181 atoms): 3,094 s on 16 vCPUs (Intel Xeon)."]}